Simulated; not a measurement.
{"formula": "Lu4Zr3O12", "space_group": "P1", "property": "point defect", "of": {"defect": "Cl on O's site", "site": ["O", "1a", 0.4697, 0.6304, 0.1752]}, "method": {"name": "HSE06 supercell at one k-point, with the atoms held where r²SCAN left them after a search in PBEsol, and corrected for its size", "program": "VASP 6.6.1, with our DFT code for the band gap and the permittivities, and pydefect 0.10.1 for the correction"}, "notes": ["Only the nearest neighbours are listed, so longer bonds may be left out.", "The remaining notes are on the crystal's structure and ground state.", "The gap in r²SCAN is typically 20 to 30% too narrow, by our tests."], "caution": "Some of these results are doubtful; see the notes after them.", "values": {"host_band_gap_eV": 5.95, "stable_charges": [1, -1], "further_charges_may_be_stable": true, "transition_levels": [{"charges": "+1/-1", "above_valence_band_eV": 4.92, "below_conduction_band_eV": 1.03}]}, "structure": {"cell": {"a": 6.299, "b": 6.316, "c": 6.323, "alpha": 99.11, "beta": 99.59, "gamma": 99.35}, "sites": [["Lu", "1a", 0, 0, 0], ["Lu", "1a", 0.0888, 0.5499, 0.2497], ["Lu", "1a", 0.5334, 0.2961, 0.1751], ["Lu", "1a", 0.7014, 0.8251, 0.469], ["Zr", "1a", 0.2505, 0.0791, 0.5487], ["Zr", "1a", 0.3924, 0.6916, 0.8607], ["Zr", "1a", 0.7807, 0.3843, 0.7216], ["O", "1a", 0.0733, 0.5954, 0.9026], ["O", "1a", 0.2138, 0.256, 0.2942], ["O", "1a", 0.3155, 0.7618, 0.544], ["O", "1a", 0.3358, 0.0069, 0.9359], ["O", "1a", 0.4482, 0.3698, 0.7642], ["O", "1a", 0.4697, 0.6304, 0.1752], ["O", "1a", 0.5707, 0.1211, 0.4586], ["O", "1a", 0.7136, 0.7542, 0.8036], ["O", "1a", 0.817, 0.5025, 0.442], ["O", "1a", 0.8163, 0.2733, 0.0268], ["O", "1a", 0.9744, 0.125, 0.6782], ["O", "1a", 0.9806, 0.8699, 0.2945]], "relaxed_in": "r²SCAN", "starting_structure": "a guess, made by putting other elements into another crystal's structure, and relaxing or resizing it with learned potentials"}, "ground_state": {"method": "r²SCAN", "program": "our DFT code", "energy_above_hull_meV_per_atom": 0, "magnetic_order": "none"}, "notes_on_the_results": {"notes": ["Charges from +1 to −1 were calculated, in a supercell of 76 atoms whose images lie 9.6 Å apart. There, at one mean-value k-point, away from Γ, VASP relaxed 13 defect structures with PBEsol, and then, with r²SCAN, the best at each charge that the defect held. A relaxation stops, often at its first step in the second functional, once it is predicted to gain under 4 meV more in the first or 8 meV in the second, and that gain is counted. One that runs out of steps may have up to 50 meV left. The size correction (after Kumagai and Oba) uses a static permittivity of 19 to 23 by axis. Of three sites it is on the one that is lowest at a charge of +1, by 0.11 and 0.35 eV in PBEsol. Its other charges were started only there, and on another site its levels may differ. Of the twelve sites that O has, only three were calculated.", "VASP then ran HSE06 on four of the defect's structures and on the perfect cell, with the atoms held. Those are the states that were stable in r²SCAN or might become so, and the hybrid hasn't tested any other charge. The valence-band top is the perfect cell's highest level, moved by r²SCAN's step from its k-point to the true top, and the gap of 6.0 eV is HSE06's by our DFT code.", "As the Fermi level rises through the gap, the defect's charge goes from +1 to −1. (+1/−1) lies 4.92 eV above the valence-band top and 1.03 eV below the conduction-band bottom. It takes more than one electron at once, but there the charge 0 lies 0.04 eV higher, so near that a negative U isn't shown.", "Counting from the valence-band top, the study from r²SCAN's energies, in the same gap, has (+1/0) at 4.70 eV; (0/−1) unsettled at 4.99 eV. That study's energy at a charge of 0 isn't plain r²SCAN's, whose self-interaction tends to spread a carrier. The trapped electron's energy is taken from its orbital, as calculated in the same structure without that carrier. Not all of that study's levels are settled.", "At a charge of +1, it has 1 Zr at 2.46 Å, 3 Lu at 2.47 to 2.74 Å and 4 O at 2.78 to 2.93 Å, where O had 1 Zr at 2.08 Å, 3 Lu at 2.21 to 2.51 Å and 4 O at 2.73 to 2.84 Å. At a charge of −1, it has 3 Lu at 2.47 to 2.76 Å, 1 Zr at 2.49 Å and 4 O at 2.80 to 2.99 Å, where O had 1 Zr at 2.08 Å, 3 Lu at 2.21 to 2.51 Å and 4 O at 2.73 to 2.84 Å, and lies 0.3 Å off the site.", "With self-interaction taken out, the study in r²SCAN traps an electron 1.25 eV from the conduction-band bottom, at a charge of 0. Methods can differ by half an eV or more on such a carrier, even on one structure.", "HSE06 often makes so wide a gap too narrow, by a few tenths of an eV or, in the widest, by over 2 eV, so levels may lie further from one edge or both than is given, and one just inside the true gap may be missed.", "Another form of this crystal is 2 meV per atom lower, so this one may be unstable to a distortion that this supercell can't hold."], "on_the_method": {"known_error": "Twenty donors' levels were 0.13 eV from measured ones on average, but the eight deeper than 0.1 eV were 0.3 off and the worst 1.2."}}, "run_times": {"this_property": ["Our DFT code, r²SCAN single point (19 atoms, 48 k-points): 23 s on 4 vCPUs (AMD EPYC).", "Our DFT code, HSE06 single point with band energies (19 atoms, 3×3×3 k-mesh, bands at 9 k-points): 3.9 min on 16 vCPUs (AMD EPYC).", "Our DFT code, r²SCAN single point with band energies (19 atoms, 100 k-points, bands at 4 k-points): 18 s on 16 vCPUs (AMD EPYC).", "Our DFT code, r²SCAN DFPT Γ-point phonons, permittivity and Born charges with their ground state (19 atoms, 48 k-points, further k-points of its own for the field's response): 88 s on 16 vCPUs (AMD EPYC).", "pydefect, finite-size charge corrections, 22 runs: 2 to 4 s each on 4 vCPUs (AMD EPYC), summing to 56 s.", "Its runs, timed or not, include those on the perfect crystal, and the semilocal search for the defect's structures."]}}